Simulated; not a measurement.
{"formula": "Zr3AuN", "space_group": "Cmcm", "property": "electric field gradients and quadrupole couplings", "method": {"name": "r²SCAN", "program": "dft", "known_error": "These runs use's own PAW data, which differ from the ground state's."}, "notes": ["The gradients are for atoms at rest. Vzz is the tensor's principal value of largest size. A coupling is the size of eQVzz/h, for the isotope's tabulated quadrupole moment Q (Stone, IAEA, INDC(NDS)-0833, 2021). A site's number counts its element's sites in the structure's order.", "Spin–orbit coupling is left out, which can move the gradients at and beside Au. In our tests it moved some heavy elements' by next to nothing, and Bi's in Bi₂Se₃ by over half."], "caution": "Some of these results are doubtful; see the notes after them.", "values": {"sites": {"Zr1": {"Vzz_1e21_V_per_m2": 6.24, "asymmetry": 0.3, "isotope": "91Zr", "quadrupole_coupling_size_MHz": 26.6, "highest_NQR_line_MHz": 7.83}, "Zr2": {"Vzz_1e21_V_per_m2": 4.25, "asymmetry": 0.27, "isotope": "91Zr", "quadrupole_coupling_size_MHz": 18.1, "highest_NQR_line_MHz": 5.36}, "Au": {"Vzz_1e21_V_per_m2": 32.1, "asymmetry": 0.59, "Vzz_axis": "along a", "isotope": "197Au", "quadrupole_coupling_size_MHz": 424, "highest_NQR_line_MHz": 224}, "N": {"Vzz_1e21_V_per_m2": 0.4, "asymmetry": 0.87, "isotope": "14N", "quadrupole_coupling_size_MHz": 0.195, "highest_NQR_line_MHz": 0.189}}}, "structure": {"cell": {"a": 3.371, "b": 11.534, "c": 9.031}, "sites": [["Zr", "4c", 0, 0.048, 0.25], ["Zr", "8f", 0, 0.3746, 0.0483], ["Au", "4c", 0, 0.751, 0.25], ["N", "4a", 0, 0, 0]], "relaxed_in": "r²SCAN", "starting_structure": "a calculated one from the Open Quantum Materials Database"}, "ground_state": {"method": "r²SCAN", "program": "dft", "energy_above_hull_meV_per_atom": 0, "magnetic_order": "none"}, "notes_on_the_results": {"notes": ["By Löwdin's projections in the DFT code, Au's d orbitals hold 9.47 electrons, and dxy + dx²−y² − (dxz + dyz)/2 − dz² is −0.05, with z along the axis of Vzz. These counts move charge from anions to cations, so they compare only between sites with like neighbours, and to about 0.03 electron. A positive imbalance makes Vzz more positive, but uneven p orbitals, which aren't counted, often outweigh it.", "The gradient at Au is less sure than the known error says. Those of linear gold(I) were 11 to 38% too small, and those of square-planar gold(III) up to 1.9 mm/s off, most of all where the measured one is near zero.", "At Zr1, Zr2 and N, a coarser mesh of k-points may change the gradient by up to a quarter, or by 0.04 × 10²¹ V/m² where it is small.", "Where the asymmetry is near 1, Vzz's sign and axis say little."]}, "run_times": {"this_property": ["r²SCAN single point with electric field gradients (10 atoms, 2,304 k-points): 2.8 min on 4 vCPUs (Intel Xeon).", "r²SCAN single point with electric field gradients on a coarser k-mesh as a check (10 atoms, 1,176 k-points): 43 s on 4 vCPUs (Intel Xeon).", "r²SCAN single point (10 atoms, 576 k-points): 55 s on 4 vCPUs (Intel Xeon).", "Together these used 18 vCPU-minutes."]}}